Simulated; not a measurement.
{"formula": "LaRu2Zn3", "space_group": "P6/mmm", "property": "optical response and colour of a metal", "method": {"name": "r²SCAN", "program": "dft", "known_error": "In our tests on 21 metals, its reflectance near 633 nm missed the measured one by 4 percentage points in the median, but by 19 to 28 in copper, TiN and AuAl₂, and in an earlier test by 38 in VN."}, "notes": ["The spectrum is that of independent particles, without local fields or spin–orbit coupling. The free electrons' damping isn't calculated, but taken as 0.1 eV. The transitions between bands are smeared by 0.1 eV, and their lifetimes, which would smooth peaks and dips, are left out.", "A reflectance is a flat surface's at normal incidence, and the colour is that of its mirror reflection in daylight. They and ε are means over polarisations. The film is free-standing and has that mean ε, and the sunlight is AM1.5G. The sphere is far smaller than the wavelength, and a value for a range is a mean over photon energy.", "r²SCAN misplaces the f levels of La, so the transitions from or to them are unreliable.", "The lowest plasmon is taken as the first energy at which ε₁ rises through zero with an ε₂ under 2, or under 5 if that zero is sharp. The strongest peak of energy loss can lie far higher."], "values": {"unscreened_plasma_energy_of_free_electrons_eV": 4.05, "least_unscreened_plasma_energy_over_polarisations_eV": 2.86, "polarisation_of_plasmon_and_onset": "along c", "lowest_plasmon_eV": 6.19, "interband_onset_eV": null, "reflectance_percent": {"450 nm": 58, "550 nm": 62, "633 nm": 69, "650 nm": 69}, "permittivity_at_633_nm": {"ε1": -13, "ε2": 20}, "interband_ε2": {"0.5 eV": 137, "0.75 eV": 75, "1 eV": 44, "1.25 eV": 38, "1.5 eV": 31, "2 eV": 19, "3 eV": 11, "5 eV": 5.3}, "plasmonic_quality_−ε1/ε2_at_633_nm": 0.66, "colour_CIELAB": {"L*": 84, "a*": 4, "b*": 5, "C*": 6}, "sunlight_absorbed_by_an_opaque_piece_percent": 32, "daylight_through_a_10_nm_film_percent": 26, "width_of_hyperbolic_range_eV": 0.0, "absorption_of_a_small_sphere_in_water_um2_per_um3": {"400 to 700 nm": 17, "700 to 1350 nm": 3.5}, "mean_interband_ε2_from_800_to_2500_nm": 59}, "structure": {"cell": {"a": 5.273, "c": 4.264}, "sites": [["La", "1a", 0, 0, 0], ["Ru", "2c", "1/3", "2/3", 0], ["Zn", "3g", 0.5, 0, 0.5]], "relaxed_in": "r²SCAN", "starting_structure": "a calculated one from the Alexandria database"}, "ground_state": {"method": "r²SCAN", "program": "dft", "energy_above_hull_meV_per_atom": 90, "magnetic_order": "none"}, "notes_on_the_results": {"notes": ["The free electrons' plasma energy is 4.05 eV (2.9 across c and 5.7 along c). The plasmon is given for light polarised along c, where the crystal conducts best. With the transitions between bands, the lowest plasmon lies at 6.19 eV, where that polarisation's ε₁ rises through zero and ε₂, with the free electrons' part, is 2.0. With such a loss a zero counts only if its width is under a fifth of its energy, and this one's width is 0.91 eV. By axis, the lowest plasmons are: none under 8 eV (a zero at 0.22 eV is too damped) across c and 6.19 eV along c.", "Up to 8 eV, the mean ε₂ of the transitions between bands has a local peak of 8.3 at 7.2 eV. For light polarised along c, the ε₂ of the transitions between bands is already over 1 at 0.3 eV, the lowest energy that is looked at, so no onset is given. A clear window, in which it stays under 1 just above the plasmon, is looked for only where the plasmon lies under 5 eV.", "At 633 nm, depending on the polarisation, it reflects 70% across c and 66% along c, a contrast of 4 points.", "The absorption of a small sphere of it in water has no strong, clear peak between 0.5 and 5 eV, but rises to 94 μm² per μm³ by 5 eV. The sphere's plasmon needs ε₁ near −3.5 and a small ε₂.", "From 5.39 eV to 6.18 eV, ε₁ is negative for one polarisation and positive for another, and that is the widest of several such stretches. But to count as hyperbolic it has to be larger in size than ε₂ in both, and no such range is 0.05 eV wide. Within that stretch it comes nearest at 6.08 eV, where ε is 1.2 + 5.8i across c and −0.54 + 2.0i along c."]}, "run_times": {"this_property": ["r²SCAN single point with independent-particle optics (6 atoms, 640 k-points, 94 bands, k·p interpolation between the k-points): 49 s on 4 vCPUs (AMD EPYC)."]}}